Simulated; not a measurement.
{"formula": "Ni2ZrAl", "space_group": "Fm-3m", "property": "relaxed structure and ground state", "method": {"name": "RPBE", "program": "dft", "in_general": "The crystal is relaxed with density functional theory in a plane-wave PAW code, using RPBE, a GGA functional, with spin. DFT starts from a learned potential's guess (PET-MAD or PET-OMat) where that lies near the starting structure, and from the starting structure too where the guess goes far. A few collinear magnetic orders are tried wherever a moment survives, and the relaxation keeps the starting symmetry unless such an order lowers it. All this is at 0 K, for perfectly ordered crystals, without zero-point energy, spin–orbit coupling, a Hubbard U or long-range dispersion forces."}, "values": {"volume_Å3_per_atom": 14.72, "density_g_per_cm3": 6.64, "formation_energy_eV_per_atom": -0.6, "band_gap_eV": 0.0, "magnetic_order": "none"}, "structure": {"cell": {"a": 6.175}, "sites": [["Ni", "8c", 0.25, 0.25, 0.25], ["Zr", "4a", 0, 0, 0], ["Al", "4b", 0.5, 0.5, 0.5]], "relaxed_in": "RPBE", "starting_structure": "a calculated one from the Materials Project", "before_relaxation": {"space_group": "Fm-3m", "cell": {"a": 6.08}, "sites": [["Ni", "8c", 0.25, 0.25, 0.25], ["Zr", "4a", 0, 0, 0], ["Al", "4b", 0.5, 0.5, 0.5]]}}, "notes_on_the_results": {"notes": ["Relaxed Ni₂ZrAl: space group Fm-3m, 4 atoms in the primitive cell, 14.72 Å³ per atom, 6.64 g/cm³", "Neighbours: Ni has 4 Zr at 2.67 Å, 4 Al at 2.67 Å and 6 Ni at 3.09 Å. Zr has 8 Ni at 2.67 Å and 6 Al at 3.09 Å. Al has 8 Ni at 2.67 Å and 6 Zr at 3.09 Å.", "Formation energy: −0.600 eV per atom, from ferromagnetic fcc Ni (space group Fm-3m), hcp Zr (space group P6_3/mmc) and fcc Al (space group Fm-3m).", "Magnetism: no moments. No lower state came from starting with parallel or opposed spins.", "Band gap (RPBE): none, so it is a metal. The density of states at the Fermi level, averaged over about 0.1 eV, is 0.85 per eV per atom."]}, "run_times": {"this_calculation": ["RPBE single point, 15 runs: from 3 s (4 atoms, 8×8×8 k-mesh, light settings) to 8 s (8 atoms, 256 k-points, spin-polarised, light settings) on 4 vCPUs (AMD EPYC), summing to 77 s.", "RPBE relaxation, 2 runs (4 atoms): 5 s (9×9×9 k-mesh, 6 steps) and 7 s (15×15×15 k-mesh, 4 steps) on 4 vCPUs (AMD EPYC).", "RPBE single point with band energies (4 atoms, 9×9×9 k-mesh, bands at 132 k-points): 5 s on 4 vCPUs (AMD EPYC).", "Together these used 6.3 vCPU-minutes."]}}